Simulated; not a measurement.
{"formula": "GdTbZn2As2O2", "space_group": "P4mm", "property": "magnetic ground state among collinear orders", "method": {"name": "r²SCAN", "program": "our DFT code", "known_error": "On compounds whose moments are Gd's in our tests, it told rightly whether a magnet has a net moment or is an antiferromagnet in 74 of 88, and gave a net moment to 14 of the 68 antiferromagnets. Its competing phases and elements may have used any of our builds. Put on one zero, their energies agreed within 0.13 meV per atom in nine of ten, but about one magnetic run in fifty ended in another state."}, "notes": ["The moments are spins alone, and a site's is that within a sphere whose radius is about 0.4 of its atom's shortest bond.", "Tb is calculated as trivalent, with its 4f electrons held in the core, so their moment and levels are left out. Its PAW file is pslibrary's, regenerated with an added f projector that was set by agreement with VASP.", "Tb's filled 4f level can really lie above the anions' bands, and narrow the gap greatly.", "The gap in r²SCAN is typically 20 to 30% too narrow, by our tests."], "caution": "Some of these results are doubtful; see the notes after them.", "values": {"magnetic_order_without_the_4f_moments_of_Tb": "antiferromagnetic", "kind_of_order_is_decided_in_this_method": true, "net_moment_without_the_4f_moments_of_Tb_μB_per_formula_unit": 0.0, "site_moments_without_the_4f_moments_of_Tb_μB": {"Gd": [6.85, -6.85]}, "list_of_orders": [{"order": "the ground state's order (spins opposed in all of the Gd–Gd pairs at 3.96 Å and none at 8.90 Å)", "energy_meV_per_magnetic_atom": -2.2}, {"order": "spins opposed in all of the Gd–Gd pairs at 3.96 Å and all at 8.90 Å", "energy_meV_per_magnetic_atom": -2.1}, {"order": "spins opposed in half of the Gd–Gd pairs at 3.96 Å and all at 8.90 Å", "energy_meV_per_magnetic_atom": -1.0}, {"order": "spins opposed in half of the Gd–Gd pairs at 3.96 Å and none at 8.90 Å", "energy_meV_per_magnetic_atom": -1.0}, {"order": "parallel spins", "energy_meV_per_magnetic_atom": 0}]}, "structure": {"cell": {"a": 3.955, "c": 8.902}, "sites": [["Gd", "1a", 0, 0, 0], ["Tb", "1b", 0.5, 0.5, 0.2497], ["Zn", "2c", 0.5, 0, 0.6255], ["As", "1a", 0, 0, 0.4466], ["As", "1b", 0.5, 0.5, 0.8045], ["O", "2c", 0.5, 0, 0.1274]], "relaxed_in": "r²SCAN", "starting_structure": "a calculated one from the Open Quantum Materials Database"}, "ground_state": {"method": "r²SCAN", "program": "our DFT code", "energy_above_hull_meV_per_atom": 0}, "notes_on_the_results": {"notes": ["By their coarse meshes of k-points, the list's energies can be several meV off.", "Spins are opposed in all of the Gd–Gd pairs at 3.96 Å and in none at 5.59 Å. The spins form alternating (110) layers, 2.8 Å apart.", "This is the lowest state found from six collinear starts. The list's distances and energies, per Gd, are from rougher runs with fewer k-points, on the structure relaxed from parallel spins. With the full k-points, and relaxed only where that promised a gain, this state lies 2.2 meV per Gd below parallel spins. Relaxing this order promised next to no gain, so its structure is the one to which the parallel start relaxed. The list leaves out further states, from 0.0 up."]}}